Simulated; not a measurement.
{"step": "TaBr5* + SiCl3* → TaBr4* + SiBrCl3*", "face": "TaSi₂(10-12)", "about": "Part of a network of reactions for the thermal atomic layer deposition of TaSi2 on itself. The slab was cut from the crystal at rev-vdW-DF2's lattice (a = 4.800, c = 6.586 Å), and is 7.6 Å thick, with its lowest 52% of atoms held and Si outermost. In rev-vdW-DF2 it had the lowest surface energy of 24 endings of 6 low-index faces that aren't polar, each in its smallest cell, at chemical potentials midway between those of the film's equilibria with its two neighbouring solids. In rev-vdW-DF2's tests of this slab with Cl, CO and an adatom, a finer k-mesh than the energies' moved an energy of adsorption by up to 0.009 eV (0.6%), a wider cell (where the site was the same) by 0.01 eV (0.7%), and more held layers by 0.06 eV (3.8%), where the percentages are of those energies' mean size.", "method": "Plane-wave PAW DFT in our DFT code. rev-vdW-DF2 made the structures and vibrations, from starts that learned potentials proposed, and r²SCAN+rVV10, optB88-vdW and RPBE are single points on those structures. optB88-vdW is close kin to rev-vdW-DF2, so their agreement shows little, and RPBE has no dispersion, so it binds large fragments too weakly. A star marks what is adsorbed. Each fragment is alone in its cell on a clean face, where a film that grows is crowded and rough. Energies are electronic, with no zero-point energy unless they say so. The slab is Ta36Si80, with its lowest 60 atoms held, in a cell of 2.04 nm² by 25 Å, with a dipole correction. Its k-mesh is 2×2 shifted for structures and 2×2 shifted for energies, which are extrapolated from a Gaussian smearing of 0.2 eV. Each energy had a search for lower electronic states. rev-vdW-DF2's also tested for a magnet, and the other methods have spin only where it found one. Wavenumbers are with the slab held still, so by the reduced mass the stretch of a bond to one of its atoms is too low, by up to about half where that atom is much the lighter. Reactants and products are each at their lowest found, and apart, from runs that aren't among those timed here. For a metal complex that any cycle doses, a whole silane, H2, O2, O3 and N2O, that is only among the forms in which it lands from the gas. Atoms count as bonded within 1.22 times the sum of their covalent radii plus 0.1 Å, and hollows of different stacking aren't told apart.", "search": "The learned potential PET-MAD began 36 scans and 80 guesses with the bonds half made, and refined the lowest, which it also tried at 24 other places. Another learned potential climbed from 32 copies of the lowest tops. DFT tried 1 of the lowest paths, and a lower one may exist. Moves between sites and conformers are taken to be faster than the step. One calculator jumped between all these structures, which is the likely cause of any warning on its trajectory's energy.", "known_errors": ["Against 15 barriers of small molecules on Ru, Rh, Ir and NiAl, derived from measurements (three are those of functionals that match molecular beams, one of them RPBE), the mean absolute error was 0.41 eV (46% of the mean size) in rev-vdW-DF2, 0.50 (55%) in r²SCAN+rVV10, 0.35 (39%) in optB88-vdW and 0.16 (18%) in RPBE. On average rev-vdW-DF2 put the 7 from the gas 0.56 eV (77%) too low, the 5 splittings on the surface 0.29 eV (31%) too low and the 3 recombinations 0.28 eV (22%) too high. In rev-vdW-DF2, 29 differences between them of over 0.2 eV (0.87 on average) were 58% off, and 86% had the right sign. So rev-vdW-DF2 missed our pass mark (0.2 eV and 25%, with differences under 50% off and 85% right in sign). RPBE met it. Trends between faces are barely tested. No measured case had a halogen, a precursor or a large ligand, or was on Mo or a silicide.", "In all 26 whole reactions that were checked against tabulated enthalpies (of metal halides, carbonyls and RuO₄), all four methods put the way from the gaseous precursor to the film too far uphill, by a mean 1.6 to 1.9 eV a molecule (47% to 57% of the mean size). Their spread doesn't show this error, and how it's shared among the steps is unknown.", "A random 162 steps were searched again on PET-MAD alone, about three times as hard and from another seed. In rev-vdW-DF2 its top was over 0.1 eV lower (about 14% of a typical barrier) in 24, and that much higher in 11. Only 10 of the lower ones were converged saddles that lead to the products, and those were at most 0.5 eV lower.", "As a test of the program alone, VASP made r²SCAN+rVV10 single points on the same structures for 1099 steps of smaller fragments without spin. Its barriers differed from our DFT code's by a mean 0.004 eV (0.6% of their mean size), and by at most 0.03."], "outcome": "On the lowest proposed path DFT couldn't converge this step's saddle, so the barrier is only an estimate, which may be too high or too low. The top is no stationary point: DFT relaxed it with its reacting coordinates held where PET-MAD's path was highest, and with springs on any other bond within the adsorbate that was about to part. ", "reaction_energy_eV": {"rev-vdW-DF2": 0.38, "r²SCAN+rVV10": 0.28, "optB88-vdW": 0.33, "RPBE": -0.12, "range": "0.50 eV, 180% of their mean size (0.10 eV without RPBE)", "signs": "differ, but only by RPBE's"}, "in_rev-vdW-DF2": {"apart": {"TaBr5*": "Ta to 4 Si and 2 Ta; Br to 1 Si (×2); Br to 1 Ta (×2)", "SiCl3*": "Si to 1 Ta", "TaBr4*": "Ta to 5 Si and 2 Ta; Br to 1 Si (×2); Br to 1 Ta (×2)", "SiBrCl3*": "no bond to the slab"}, "at_the_top": {"bonds_to_the_slab_Å": {"Ta1–Si(s)": [2.59], "Ta1–Ta(s)": [2.92, 3.03], "Br2–Si(s)": [2.55], "Br2–Ta(s)": [2.66], "Br4–Ta(s)": [2.74], "Br5–Ta(s)": [2.82], "Br5–Si(s)": [2.89], "Si8–Si(s)": [2.32], "Cl9–Ta(s)": [2.73]}, "own_bonds_Å": {"Ta1–Br3": 2.52, "Ta1–Br4": 2.65, "Ta1–Br5": 2.62, "Ta1–Br6": 2.5, "Cl7–Si8": 2.07, "Si8–Cl9": 2.22, "Si8–Cl10": 2.06}, "bader_charge_e": -1.44, "bader_charges_e": {"Ta1": 1.46, "Br2": -0.48, "Br3": -0.47, "Br4": -0.5, "Br5": -0.5, "Br6": -0.48, "Cl7": -0.72, "Si8": 1.68, "Cl9": -0.7, "Cl10": -0.72}, "work_function_eV": {"clean": 4.95, "with_it": 5.1}, "d_band_centre_of_the_bonded_atoms_when_clean_eV": 0.62, "largest_move_of_a_slab_atom_Å": 0.9, "structure_Å": "Ta1 0.00 0.00 1.60; Br2 3.07 2.10 1.61; Br3 -2.15 -0.92 2.52; Br4 1.32 -2.27 1.95; Br5 -1.05 2.41 1.53; Br6 1.08 0.64 3.76; Cl7 6.48 2.68 2.92; Si8 5.36 4.26 2.20; Cl9 6.90 5.85 1.99; Cl10 4.15 4.99 3.70; Ta(s) -0.59 1.35 -1.05; Ta(s) 0.83 -1.63 -0.67; Si(s) 1.78 0.75 -0.13; Ta(s) 4.08 1.97 -0.84; Si(s) 0.39 3.89 -0.49; Si(s) 4.93 4.31 -0.08; Ta(s) 7.30 5.59 -0.70"}}, "notes": ["SiBrCl3* is taken as it lands from the gas, with no full bond from its Si to the slab. A form with one may be much lower, and may be the one in which it lands on another face.", "Whatever has over nine atoms other than H is in a wider cell than the rest. Each energy is taken against its own cell's clean slab."], "doubts": ["Some of these results are doubtful; see the notes after them."], "notes_on_the_results": {"doubts": ["The top moves distant atoms of the slab by up to 0.9 Å, so its energy may include a change of the face itself."]}, "run_times": ["a search for a fragment's poses with the learned potential PET-MAD (122 atoms): 1,544 s on 16 vCPUs (AMD EPYC).", "a search for a step's saddles with the learned potential PET-MAD (126 atoms): 5,698 s on 16 vCPUs (AMD EPYC).", "rev-vdW-DF2 search for a saddle and its ends in our DFT code, with the learned potential PET-MAD choosing the steps (126 atoms): 1,185 s on 16 vCPUs (AMD EPYC).", "rev-vdW-DF2 relaxation of a slab in our DFT code (116 atoms): 125 s on 16 vCPUs (AMD EPYC).", "rev-vdW-DF2 single point on a slab in our DFT code, with a search for lower electronic states, 3 runs (116 to 126 atoms): 76 to 433 s each on 16 vCPUs (AMD EPYC).", "r²SCAN+rVV10 single point on a slab in our DFT code, with a search for lower electronic states, 2 runs (116 to 126 atoms): 258 to 307 s each on 16 vCPUs (AMD EPYC).", "optB88-vdW single point on a slab in our DFT code, with a search for lower electronic states, 2 runs (116 to 126 atoms): 62 to 67 s each on 16 vCPUs (AMD EPYC).", "RPBE single point on a slab in our DFT code, with a search for lower electronic states, 2 runs (116 to 126 atoms): 42 to 66 s each on 16 vCPUs (AMD EPYC).", "searches for saddles and their ends with a learned potential, and not DFT (126 atoms): 31 s on one shared H100.", "rev-vdW-DF2 force constants of an adsorbate by finite differences in our DFT code, 2 runs (126 atoms): 752 to 1,088 s each on 16 vCPUs (AMD EPYC)."]}